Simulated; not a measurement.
{"formula": "TiN", "space_group": "Fm-3m", "property": "orbital make-up of the electronic states", "method": {"name": "r²SCAN, with Löwdin's projections of the states", "program": "our DFT code", "known_error": "In our tests on 61 crystals, our DFT code and VASP agreed within 0.05 eV on a centre and 1 point on a share nine times in ten, but another choice of orbitals often changes a share by 10 to 60% of itself, and typically moves a centre by 0.1 eV, or by 0.3 for an early metal's d and 0.7 for a metal's p."}, "notes": ["Our DFT code projects the states on free atoms' orbitals, made orthogonal by Löwdin's method, and our own script averages over energy, so counts and shares are approximate.", "A shell's centre is the mean energy of the middle 80% of its filled states, over all its element's atoms, and its marks are the means around their 10% and 90% points. Its count includes its share of the bonds, so a formally empty shell has one too.", "What a shell has below the lowest energy that is counted, as in the 2s bands of N, O and F, is left out, so its count can be short.", "Energies are from the Fermi level, and states are counted down to −12 eV. A shell may have gaps between its marks, so its centre is a mean and needn't be a level. Weight in a distant band can pull a mark far out, and the centre too.", "Densities of states are of both spins, and are converged to about 5%, except beside narrow peaks and in dips. Those at the Fermi level are averaged over about 0.1 eV, so beside a steep edge they take in its tail.", "The rest of the states lies in shells that aren't named, such as most elements' outer s, or in no orbital, as between the atoms. Most metals' empty p shells aren't projected on, so their neighbours' counts and shares take in part of that weight."], "values": {"filled_shells": {"Ti 3d": {"electrons_per_atom": 2.5, "centre_eV": -4.1, "lower_mark_eV": -6.9, "upper_mark_eV": -0.4}, "N 2p": {"electrons_per_atom": 4.2, "centre_eV": -5.57, "lower_mark_eV": -7.2, "upper_mark_eV": -3.7}}, "states_at_the_fermi_level_per_eV_per_atom": 0.41, "mean_states_per_eV_per_atom_in_ranges_from_the_fermi_level": {"−1.5 to 0 eV": 0.27, "−0.3 to 0 eV": 0.38, "0 to 0.3 eV": 0.44, "0 to 1.5 eV": 0.66}, "shares_at_the_fermi_level_percent": {"Ti 3d": 85, "N 2p": 13, "the rest": 2}, "states_at_the_fermi_level_per_eV_per_atom_of_its_element": {"Ti 3d": 0.69, "N 2p": 0.1}}, "structure": {"cell": {"a": 4.232}, "sites": [["Ti", "4a", 0, 0, 0], ["N", "4b", 0.5, 0.5, 0.5]], "relaxed_in": "r²SCAN", "starting_structure": "a measured one from the Crystallography Open Database"}, "ground_state": {"method": "r²SCAN", "program": "our DFT code", "energy_above_hull_meV_per_atom": 0, "magnetic_order": "none"}, "notes_on_the_results": {"notes": ["Within 1.5 eV of the Fermi level the density of states, per eV and atom and averaged over about 0.1 eV, is highest (1.21) at the upper end of that range. Within 1.5 eV of the Fermi level it is lowest (0.14) at the lower end of that range."]}, "run_times": {"this_property": ["Our DFT code, r²SCAN single point with density of states (2 atoms, 14×14×14 k-mesh, 27×27×27 k-mesh for the density of states): 2 s on 4 vCPUs (AMD EPYC)."]}}